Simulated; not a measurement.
{"about": "The threshold displacement energy is the least kinetic energy that one atom of a crystal has to be given for a defect to be left behind. It decides which ions and electrons damage the crystal in plasma etching, ion implantation and electron microscopy, and it depends strongly on the direction of the kick.", "case": "B, bonded to 3 N, in BN (hexagonal BN structure), kicked in one direction (random direction 4, along [−0.46 −0.54 1 −0.4], 46° from pointing at a bonded neighbour)", "series": ["Displacing B, bonded to 3 N, in BN (hexagonal BN structure), as the kick's direction (indexed in hexagonal axes) changes", "Displacing an atom A, bonded to 3 X, in crystals AX of the hexagonal BN structure, with the kick's direction fixed (random direction 4, along [−0.46 −0.54 1 −0.4], 46° from pointing at a bonded neighbour), as the crystal changes"], "method": "Born–Oppenheimer molecular dynamics in r²SCAN, in VASP (plane waves to 400 eV, the PAW files B_GW, N_GW_new, the Γ point alone, no spin, and Gaussian smearing of 0.1 eV), in a cell of 192 atoms at the lattice constants of r²SCAN+rVV10. One atom of the relaxed crystal is given the kick, and our own velocity Verlet integrator moves the atoms on VASP's forces. Friction on the half of the atoms that lie farthest from the kick stands in for the rest of the crystal. A trajectory ends once every atom is back on a site of its own element, though not necessarily its first one, or once the damage has stopped changing. What is left is then relaxed, and counts as damage if an atom is still out of place and the cell lies over 0.5 eV above the perfect one. The kick is raised in strides of 20%, or more while no atom gets far, and the first stride that leaves damage is halved. Where an atom first went over 1.8 bonds and came back, at under two thirds of the threshold, the kicks 9.5% on either side are tried too. This is the bulk crystal, in which the next layer stops an atom that would leave a monolayer.", "limits": "The nuclei are classical and start at rest, with no thermal or zero-point motion, which would blur the threshold. The electrons stay in their lowest state without spin, so excited states and doping play no part. The cell as a whole is neutral, though a vacancy and an interstitial in it can take opposite charges. Damage counts as lasting if it's still there at the end, however small the barrier to its healing, so much of it may not survive at room temperature. A stronger kick doesn't always leave more damage, and a narrow window of damage can be missed between the kicks that were tried, or below them.", "tests_of_the_method": "The cell's size, the friction and the rules for ending a trajectory were tested without DFT, on 180 thresholds in eight classical models of Si, diamond, SiC, GaN, CdTe, quartz and MgO, against longer runs in cells of about 4,000 atoms with no friction, and with the damage relaxed in both. Of the thresholds for any damage, 60% were the same and 86% within 20%, but 8% differed by over a factor of 1.5, and those for a vacancy and an interstitial did about as well. In the same models a search in steps of 9.5% found a lower window of damage in a tenth of the cases, a median 30% lower. The PAW files' errors at short range are from two free atoms' energy in r²SCAN, in VASP at 400 eV, less that with all electrons, in PySCF. Of 24 relaxed vacancy–interstitial pairs that were drawn at random (in Al2O3, AlN, GaAs, Ge, MgO, Si3N4, SiC, SiGe, SiO2), and run for 0.5 ps at about 250 K, 24 lasted. ", "lab_check": "In crystals of this sort these thresholds haven't been checked against measurements. In oxides, the same method's least thresholds for O came out 60% and 72% under two measured ones.", "crystal_in_r²SCAN": {"name": "BN (hexagonal BN structure)", "axes_in_which_directions_are_indexed_Å": {"a": [2.498, 0.0, 0.0], "b": [-1.249, 2.164, 0.0], "c": [0.0, 0.0, 6.498]}, "volume_per_atom_Å³": 8.78, "masses_Da": {"B": 10.81, "N": 14.01}, "shortest_distance_between_the_supercell's_images_Å": 13.0, "the_struck_atom's_bonds_Å": {"N": [1.44, 1.44, 1.44]}, "note": "The cell, and so its axes and volume, are r²SCAN+rVV10's.", "the_struck_atom's_Bader_charge": 2.22, "mean_Bader_charges": {"B": 2.21, "N": -2.22}}, "direction": {"name": "random direction 4, along [−0.46 −0.54 1 −0.4], 46° from pointing at a bonded neighbour", "unit_vector": [-0.377, -0.733, -0.566], "atoms_near_its_line": [{"element": "N", "ahead_Å": 1.0, "aside_Å": 1.04}, {"element": "B", "ahead_Å": 2.06, "aside_Å": 1.42}, {"element": "N", "ahead_Å": 3.9, "aside_Å": 1.27}, {"element": "B", "ahead_Å": 4.9, "aside_Å": 1.07}]}, "threshold_displacement_energy_in_r²SCAN": {"for_any_lasting_damage": {"eV": 23.7, "between_eV": [22.6, 24.8]}, "for_a_vacancy_and_an_interstitial": {"eV": 23.7, "between_eV": [22.6, 24.8]}, "about": "Each is the middle of the two kicks that it lies between. The second needs an empty site: one that is left over when as many sites as possible are each given an atom of their own, within 0.8 of their shortest bond, or 0.65 for an atom of another element that has a nearer site. The second is usually sought up to three times the first, or 153 eV. The first also counts switched bonds and swapped atoms, if they cost over 0.5 eV. Either counts damage among any of the crystal's elements, and not only the struck one."}, "kicks_tried_in_r²SCAN": [{"kick_eV": 11.9, "outcome": "no damage: the crystal healed", "farthest_move_of_the_struck_atom_Å": 1.32, "most_kinetic_energy_of_another_atom_eV": 1.3, "fs": 105, "steps": 63, "drift_in_energy_as_percent_of_the_kick": 1.1}, {"kick_eV": 14.3, "outcome": "no damage: the crystal healed", "farthest_move_of_the_struck_atom_Å": 1.57, "most_kinetic_energy_of_another_atom_eV": 1.4, "fs": 87, "steps": 59, "drift_in_energy_as_percent_of_the_kick": 1.1}, {"kick_eV": 17.2, "outcome": "no damage: the crystal healed", "farthest_move_of_the_struck_atom_Å": 1.93, "most_kinetic_energy_of_another_atom_eV": 2.2, "fs": 100, "steps": 72, "drift_in_energy_as_percent_of_the_kick": 0.8}, {"kick_eV": 20.6, "outcome": "no damage: the crystal healed", "farthest_move_of_the_struck_atom_Å": 2.65, "most_kinetic_energy_of_another_atom_eV": 1.6, "fs": 170, "steps": 94, "drift_in_energy_as_percent_of_the_kick": 1.1}, {"kick_eV": 22.6, "outcome": "no damage: the crystal healed", "farthest_move_of_the_struck_atom_Å": 3.0, "most_kinetic_energy_of_another_atom_eV": 1.7, "fs": 174, "steps": 96, "drift_in_energy_as_percent_of_the_kick": -0.1}, {"kick_eV": 24.8, "outcome": "damage (empty sites: 1 B; atoms between sites or sharing one: 2 B and 2 N; atoms that are shifted, but keep their neighbours: 2 B and 2 N)", "farthest_move_of_the_struck_atom_Å": 4.15, "most_kinetic_energy_of_another_atom_eV": 1.3, "stored_energy_eV": 13.16, "fs": 195, "steps": 98, "drift_in_energy_as_percent_of_the_kick": 0.2}], "course_of_the_weakest_damaging_kick_in_r²SCAN": {"kick_eV": 24.8, "columns": ["fs", "the struck atom's distance from its site, Å", "its kinetic energy, eV", "the cell's potential energy, eV"], "rows": [[2.14, 0.44, 21.33, 3.43], [3.22, 0.64, 18.4, 6.09], [4.95, 0.94, 15.51, 8.0], [6.88, 1.24, 13.36, 9.64], [10.43, 1.73, 9.46, 13.71], [15.55, 2.31, 6.01, 17.23], [23.2, 2.96, 2.7, 19.82], [35.21, 3.34, 0.76, 19.43], [51.33, 3.42, 1.83, 19.16], [77.0, 3.58, 0.94, 18.51], [116.49, 3.95, 0.17, 17.77], [173.3, 3.99, 0.09, 16.85]], "highest_potential_energy": {"eV": 20.85, "as_percent_of_the_kick": 84, "fs": 27.4, "the_struck_atom's_distance_from_its_site_Å": 3.19}, "most_kinetic_energy_of_another_atom": {"element": "N", "eV": 1.28, "fs": 6.2}, "closest_approaches_Å": {"B–B": 1.43, "B–N": 1.14, "N–N": 2.23}, "error_of_the_PAW_files_for_two_free_atoms_that_close_as_percent_of_the_kick": {"B–B": 0.0, "B–N": -0.1}}, "what_it_leaves_in_r²SCAN": {"kick_eV": 24.8, "the_struck_atom_ends": "sharing a site of B with an atom of B, 3.9 Å from its start", "empty_sites": [{"element": "B", "from_the_struck_atom's_site_Å": 0.0}], "atoms_out_of_place": 8, "the_six_that_moved_most": [{"atom": "the struck B (number 0)", "moved_Å": 3.9, "nearest_site": "B", "from_that_site_Å": 0.8, "from_the_nearest_empty_site_or_its_periodic_image_Å": 3.9, "shares_that_site_with_number": 157, "neighbours_Å": [["N", 1.48], ["N", 1.61], ["N", 1.61], ["N", 1.62], ["B", 1.84]]}, {"atom": "another N (number 3)", "moved_Å": 1.12, "nearest_site": "N", "from_that_site_Å": 1.12, "from_the_nearest_empty_site_or_its_periodic_image_Å": 2.05, "neighbours_Å": [["B", 1.39], ["B", 1.46], ["B", 1.55]]}, {"atom": "another N (number 163)", "moved_Å": 1.11, "nearest_site": "N", "from_that_site_Å": 1.11, "from_the_nearest_empty_site_or_its_periodic_image_Å": 2.04, "neighbours_Å": [["B", 1.39], ["B", 1.46], ["B", 1.55]]}, {"atom": "another B (number 157)", "moved_Å": 1.06, "nearest_site": "B", "from_that_site_Å": 1.06, "from_the_nearest_empty_site_or_its_periodic_image_Å": 4.82, "shares_that_site_with_number": 0, "neighbours_Å": [["N", 1.48], ["N", 1.48], ["N", 1.57], ["B", 1.84]]}, {"atom": "another N (number 155)", "moved_Å": 0.84, "nearest_site": "N", "from_that_site_Å": 0.84, "from_the_nearest_empty_site_or_its_periodic_image_Å": 3.03, "neighbours_Å": [["B", 1.54], ["B", 1.57], ["B", 1.57], ["B", 1.62]], "note": "It keeps the neighbours that it started with."}, {"atom": "another N (number 159)", "moved_Å": 0.81, "nearest_site": "N", "from_that_site_Å": 0.81, "from_the_nearest_empty_site_or_its_periodic_image_Å": 6.35, "neighbours_Å": [["B", 1.56], ["B", 1.56], ["B", 1.57], ["B", 1.59]], "note": "It keeps the neighbours that it started with."}], "atoms_that_took_a_like_atom's_site": 0, "stored_energy_eV": 13.16, "stored_as_percent_of_the_kick": 53}, "energies_by_method": {"about": "Single points in VASP, without spin, on the r²SCAN structures from the kick of 24.8 eV, each less the perfect cell's energy in the same method. They show how far the methods agree on the energies behind the threshold, and aren't thresholds themselves.", "potential_energy_of_its_highest_frame": {"r²SCAN": {"eV": 20.85}, "PBEsol": {"eV": 19.72, "percent_over_r²SCAN": -5.4}, "RPBE": {"eV": 19.9, "percent_over_r²SCAN": -4.6}, "HSE06": {"eV": 21.75, "percent_over_r²SCAN": 4.3}, "with_other_settings": {"r²SCAN on four k-points": {"eV": 20.85, "percent_over_r²SCAN": 0.0}}, "the_methods_agree_on_its_sign": true}, "energy_stored_in_the_relaxed_damage": {"r²SCAN": {"eV": 13.16}, "PBEsol": {"eV": 11.99, "percent_over_r²SCAN": -8.9}, "RPBE": {"eV": 12.44, "percent_over_r²SCAN": -5.5}, "HSE06": {"eV": 13.16, "percent_over_r²SCAN": 0.0}, "with_other_settings": {"r²SCAN on four k-points": {"eV": 13.18, "percent_over_r²SCAN": 0.1}}, "the_methods_agree_on_its_sign": true}, "spin": "In r²SCAN, a start from parallel moments on the atoms around the damage finds no lower state with spin."}, "projectiles_from_r²SCAN's_threshold_for_any_damage": {"about": "The least energy with which each could hand a free atom of this element 23.7 eV, in one head-on collision. These aren't a real ion's thresholds: it loses energy on its way in and pushes on several atoms at once, but in a compound can hand on more by way of another element's atom.", "ions_eV": {"H": 75.9, "He": 30.0, "B": 23.7, "F": 25.6, "Ar": 35.3, "As": 53.8, "Xe": 84.3}, "electron_keV": 106.0}, "structures": {"about": "Lengths are in Å, positions are Cartesian, and atoms are counted from 0.", "primitive_cell": {"symbols": ["B", "B", "N", "N"], "cell": [[2.4985, 0.0, 0.0], [-1.2492, 2.1637, 0.0], [0.0, 0.0, 6.4979]], "positions": [[0.0, 1.4425, 1.6245], [1.2492, 0.7212, 4.8734], [0.0, 1.4425, 4.8734], [1.2492, 0.7212, 1.6245]]}, "struck_atom_of_the_primitive_cell": 0, "supercell_in_primitive_vectors": [[0, 0, 2], [5, 4, 1], [-1, 4, 1]], "struck_atom_of_the_supercell": {"number": 0, "starts_at": [0.0, 1.442, 1.624]}, "supercell_after_the_kick_of_24.8_eV": {"symbols": ["B", "B", "N", "N", "B", "B", "N", "N", "B", "B", "N", "N", "B", "B", "N", "N", "B", "B", "N", "N", "B", "B", "N", "N", "B", "B", "N", "N", "B", "B", "N", "N", "B", "B", "N", "N", "B", "B", "N", "N", "B", "B", "N", "N", "B", "B", "N", "N", "B", "B", "N", "N", "B", "B", "N", "N", "B", "B", "N", "N", "B", "B", "N", "N", "B", "B", "N", "N", "B", "B", "N", "N", "B", "B", "N", "N", "B", "B", "N", "N", "B", "B", "N", "N", "B", "B", "N", "N", "B", "B", "N", "N", "B", "B", "N", "N", "B", "B", "N", "N", "B", "B", "N", "N", "B", "B", "N", "N", "B", "B", "N", "N", "B", "B", "N", "N", "B", "B", "N", "N", "B", "B", "N", "N", "B", "B", "N", "N", "B", "B", "N", "N", "B", "B", "N", "N", "B", "B", "N", "N", "B", "B", "N", "N", "B", "B", "N", "N", "B", "B", "N", "N", "B", "B", "N", "N", "B", "B", "N", "N", "B", "B", "N", "N", "B", "B", "N", "N", "B", "B", "N", "N", "B", "B", "N", "N", "B", "B", "N", "N", "B", "B", "N", "N", "B", "B", "N", "N", "B", "B", "N", "N"], "cell": [[0.0, 0.0, 12.9958], [7.4954, 8.6549, 6.4979], [-7.4954, 8.6549, 6.4979]], "positions": [[0.0, -1.58, -0.84], [1.24, 0.73, 4.89], [0.0, 1.45, 4.9], [1.52, 0.59, 0.55], [0.0, 1.46, 8.27], [1.25, 0.86, 12.03], [0.0, 1.5, 11.62], [1.26, 0.73, 8.28], [-1.25, 3.61, 8.16], [0.0, 2.9, 11.42], [-1.26, 3.63, 11.32], [0.0, 2.88, 8.17], [-1.18, 3.55, 14.5], [0.0, 2.89, 17.85], [-1.25, 3.61, 17.87], [0.0, 2.87, 14.61], [-2.5, 5.77, 8.16], [-1.25, 5.05, 11.32], [-2.51, 5.78, 11.32], [-1.25, 5.05, 8.15], [-2.48, 5.76, 14.59], [-1.25, 5.05, 17.87], [-2.51, 5.77, 17.88], [-1.25, 5.05, 14.52], [-3.74, 7.94, 8.12], [-2.51, 7.21, 11.36], [-3.76, 7.93, 11.38], [-2.5, 7.21, 8.18], [-3.73, 7.94, 14.67], [-2.52, 7.22, 17.86], [-3.79, 7.93, 17.85], [-2.5, 7.21, 14.61], [-4.95, 10.08, 7.68], [-3.76, 9.37, 11.39], [-5.0, 10.1, 11.39], [-3.73, 9.37, 8.07], [-4.98, 10.11, 14.68], [-3.78, 9.4, 17.85], [-5.0, 10.12, 17.93], [-3.74, 9.38, 14.65], [1.25, 3.61, 8.16], [2.49, 2.9, 11.33], [1.25, 3.63, 11.31], [2.51, 2.89, 8.14], [1.19, 3.55, 14.5], [2.49, 2.88, 17.88], [1.25, 3.61, 17.88], [2.51, 2.86, 14.38], [0.0, 5.77, 8.16], [1.25, 5.05, 11.32], [0.0, 5.78, 11.32], [1.25, 5.05, 8.14], [0.0, 5.75, 14.54], [1.25, 5.05, 17.87], [0.0, 5.77, 17.87], [1.26, 5.05, 14.52], [-1.25, 7.93, 8.19], [0.0, 7.21, 11.36], [-1.26, 7.93, 11.38], [0.0, 7.21, 8.17], [-1.24, 7.93, 14.58], [0.0, 7.21, 17.86], [-1.26, 7.93, 17.85], [0.0, 7.21, 14.57], [-2.49, 10.09, 8.16], [-1.26, 9.36, 11.4], [-2.51, 10.08, 11.4], [-1.24, 9.37, 8.21], [-2.49, 10.1, 14.62], [-1.26, 9.38, 17.82], [-2.51, 10.1, 17.79], [-1.25, 9.38, 14.59], [-3.74, 12.27, 14.63], [-2.5, 11.54, 17.79], [-3.74, 12.27, 17.77], [-2.49, 11.55, 14.62], [-3.76, 12.24, 21.07], [-2.51, 11.52, 24.4], [-3.75, 12.25, 24.4], [-2.49, 11.54, 21.16], [2.5, 5.77, 8.16], [3.75, 5.05, 11.3], [2.5, 5.78, 11.31], [3.76, 5.05, 8.14], [2.49, 5.76, 14.58], [3.74, 5.04, 17.91], [2.51, 5.77, 17.88], [3.76, 5.04, 14.66], [1.25, 7.93, 8.19], [2.5, 7.21, 11.35], [1.25, 7.93, 11.37], [2.5, 7.21, 8.18], [1.25, 7.93, 14.58], [2.51, 7.21, 17.87], [1.26, 7.93, 17.85], [2.51, 7.21, 14.6], [0.0, 10.09, 8.23], [1.25, 9.36, 11.39], [0.0, 10.08, 11.41], [1.25, 9.37, 8.21], [0.0, 10.1, 14.59], [1.26, 9.38, 17.82], [0.0, 10.09, 17.81], [1.25, 9.38, 14.59], [-1.24, 12.26, 14.59], [0.0, 11.54, 17.82], [-1.25, 12.26, 17.81], [0.0, 11.54, 14.59], [-1.25, 12.26, 21.27], [0.0, 11.51, 24.42], [-1.26, 12.22, 24.42], [0.0, 11.54, 21.26], [-2.49, 14.44, 14.6], [-1.25, 13.7, 17.84], [-2.49, 14.43, 17.83], [-1.24, 13.72, 14.51], [-2.51, 14.41, 21.3], [-1.26, 13.65, 24.51], [-2.49, 14.41, 24.44], [-1.24, 13.72, 21.41], [3.75, 7.94, 8.12], [5.0, 7.21, 11.36], [3.75, 7.93, 11.37], [5.02, 7.22, 8.08], [3.74, 7.94, 14.67], [5.01, 7.19, 17.85], [3.79, 7.93, 17.86], [5.0, 7.22, 14.81], [2.5, 10.09, 8.17], [3.76, 9.37, 11.37], [2.5, 10.08, 11.39], [3.73, 9.37, 8.08], [2.49, 10.1, 14.62], [3.78, 9.4, 17.86], [2.5, 10.09, 17.79], [3.75, 9.38, 14.65], [1.25, 12.26, 14.59], [2.5, 11.54, 17.8], [1.25, 12.26, 17.82], [2.5, 11.55, 14.62], [1.25, 12.26, 21.27], [2.51, 11.52, 24.39], [1.25, 12.22, 24.42], [2.49, 11.54, 21.16], [0.0, 14.4, 14.3], [1.25, 13.7, 17.84], [0.0, 14.43, 17.87], [1.24, 13.72, 14.51], [0.0, 14.39, 21.59], [1.26, 13.65, 24.51], [0.0, 14.32, 24.68], [1.25, 13.72, 21.41], [-1.34, 16.61, 14.04], [0.0, 15.87, 17.88], [-1.25, 16.59, 17.88], [0.0, 15.84, 13.78], [-1.3, 16.63, 21.43], [0.0, 16.37, 23.43], [-1.14, 16.52, 24.35], [0.0, 15.94, 21.92], [4.95, 10.07, 7.69], [6.25, 9.38, 11.38], [5.0, 10.1, 11.38], [5.98, 9.25, 7.05], [4.99, 10.11, 14.68], [6.24, 9.51, 18.54], [5.0, 10.12, 17.93], [6.24, 9.38, 14.78], [3.74, 12.27, 14.63], [5.0, 11.55, 17.84], [3.74, 12.27, 17.77], [4.99, 11.54, 14.64], [3.77, 12.24, 21.08], [5.0, 11.54, 24.37], [3.75, 12.25, 24.39], [4.99, 11.51, 20.89], [2.49, 14.44, 14.59], [3.74, 13.71, 17.81], [2.49, 14.43, 17.84], [3.74, 13.71, 14.64], [2.52, 14.41, 21.31], [3.75, 13.69, 24.4], [2.49, 14.41, 24.43], [3.75, 13.7, 21.16], [1.35, 16.62, 14.04], [2.49, 15.87, 17.87], [1.24, 16.59, 17.89], [2.48, 15.87, 14.58], [1.31, 16.63, 21.44], [2.48, 15.84, 24.34], [1.14, 16.52, 24.35], [2.5, 15.87, 21.31]]}}, "run_times": ["r²SCAN+rVV10 relaxation of the crystal's own cell in VASP (4 atoms): 203 s on 16 vCPUs (Intel Xeon).", "r²SCAN relaxation in VASP (192 atoms): 272 s on 32 vCPUs (Intel Xeon).", "a leg of a r²SCAN trajectory in VASP, 8 runs (192 atoms): 268 to 3,698 s each on 32 vCPUs (AMD EPYC, Intel Xeon).", "r²SCAN relaxation after a trajectory, in VASP (192 atoms): 616 s on 32 vCPUs (AMD EPYC).", "single points in VASP (r²SCAN, PBEsol, RPBE), 3 runs (192 atoms): 157 to 390 s each on 32 vCPUs (AMD EPYC).", "single point in VASP (r²SCAN), 4 runs (192 atoms): 313 to 767 s each on 32 vCPUs (AMD EPYC).", "single points in VASP (r²SCAN, HSE06), 3 runs (192 atoms): 625 to 1,145 s each on 32 vCPUs (AMD EPYC).", "r²SCAN single point in VASP, with Bader's charges by critic2 (192 atoms): 228 s on 32 vCPUs (AMD EPYC)."]}